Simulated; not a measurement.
{"formula": "CsAgAc2F8", "space_group": "P2/m", "property": "relaxed structure and formation energy", "method": {"name": "r²SCAN", "program": "dft", "known_error": "On oxides and halides in our tests, it missed measured formation enthalpies by 0.07 eV per atom and volumes by 1% on average."}, "notes": ["The values with spin–orbit coupling rest on a further run, with no atom moved. All the others leave it out.", "The hull is built from a list of measured and predicted phases of these elements, in the same method. Most of those were relaxed by a learned potential and then loosely by DFT, which in a few left the potential's cell as it was.", "In our tests the cohesive energies of 22 transition metals missed by 0.4 eV per atom on average, and a compound carries its elements' errors in proportion.", "A label such as F1 counts that element's sites, in the structure's order.", "The formation energy is relative to bcc Cs, fcc Ag, fcc Ac and F₂ molecules.", "Our list of phases has no other structure of this formula, so none was compared.", "Actinium has no stable isotope, so this crystal is radioactive.", "r²SCAN puts Cu's and Ag's filled d levels too high, so such a compound's gap is typically 1 to 2 eV too narrow, and can close."], "values": {"formation_energy_eV_per_atom": -3.647, "energy_above_hull_meV_per_atom": 89, "cohesive_energy_eV_per_atom": 5.12, "band_gap_eV": 3.62, "gap_is_direct": false, "least_direct_gap_eV": 3.73, "density_g_per_cm3": 5.97, "volume_Å3_per_atom": 19.63, "magnetic_order": "none", "formation_energy_with_spin_orbit_eV_per_atom": -3.643, "band_gap_with_spin_orbit_eV": 3.56, "least_direct_gap_with_spin_orbit_eV": 3.66, "dimensions_of_bonding": 3, "is_polar": false, "nearest_neighbours_Å": {"Ag–F": 2.28, "Ac–F": 2.46, "Cs–F": 2.91}, "neighbours": {"Cs": "8 F (2 at 2.91, 4 at 2.92 and 2 at 3.01 Å) [distorted CsF₈ cube]", "Ag": "6 F (2 at 2.28 and 4 at 2.86 Å, the nearest two 180° apart) [2 more F at 3.25 Å]", "Ac": "8 F at 2.46 to 2.63 Å [AcF₈ cube]", "F1": "1 Ag at 2.28 Å, 2 Ac at 2.63 Å and 1 Cs at 3.01 Å", "F2": "2 Ac at 2.46 Å (121° apart) and 1 Cs at 2.91 Å", "F3": "2 Ac at 2.48 and 2.53 Å (110° apart) and 2 Ag at 2.86 Å", "F4": "2 Ac at 2.49 and 2.56 Å (117° apart) and 2 Cs at 2.92 Å"}, "lowest_mixture_of_other_formulas": [{"formula": "AcF3", "space_group": "P6_3cm", "share_of_atoms": 0.5, "formation_energy_eV_per_atom": -4.577, "structure_is_by_analogy": true}, {"formula": "CsAcF4", "space_group": "Pnma", "share_of_atoms": 0.25, "formation_energy_eV_per_atom": -4.025, "structure_is_by_analogy": true}, {"formula": "Cs3Ag2F7", "space_group": "Ccce", "share_of_atoms": 0.167, "formation_energy_eV_per_atom": -2.225, "structure_is_by_analogy": true}, {"formula": "Ag2F", "space_group": "P-3m1", "share_of_atoms": 0.083, "formation_energy_eV_per_atom": -0.847, "structure_is_from": "the Materials Project"}], "energy_above_that_mixture_meV_per_atom": 89}, "structure": {"cell": {"a": 6.599, "b": 4.286, "c": 8.366, "beta": 95.49}, "sites": [["Cs", "1a", 0, 0, 0], ["Ag", "1c", 0, 0, 0.5], ["Ac", "2n", 0.4728, 0.5, 0.7419], ["F", "2m", 0.2423, 0, 0.7132], ["F", "2m", 0.3435, 0, 0.246], ["F", "2n", 0.2813, 0.5, 0.4724], ["F", "2n", 0.2988, 0.5, 0.9935]], "relaxed_in": "r²SCAN", "before_relaxation": {"source": "a calculated one from the Alexandria database", "space_group": "P2/m", "cell": {"a": 6.765, "b": 4.33, "c": 8.397, "beta": 96.43}, "sites": [["Cs", "1a", 0, 0, 0], ["Ag", "1c", 0, 0, 0.5], ["Ac", "2n", 0.4701, 0.5, 0.7426], ["F", "2m", 0.2384, 0, 0.7122], ["F", "2m", 0.3557, 0, 0.2387], ["F", "2n", 0.2892, 0.5, 0.4684], ["F", "2n", 0.2994, 0.5, 0.9912]]}}, "notes_on_the_results": {"notes": ["DFT reaches this structure both by itself and after a learned potential has taken the relaxation's first steps. No distortion of lower symmetry was looked for, except any that an order of spins or orbitals brings, so the crystal may be unstable against one.", "Through its 6 F, Ag shares edges with 2 Ag and 4 Ac, and corners with 4 Ac. Through its 8 F, Ac shares edges with 2 Ag and 4 Ac, and corners with 2 Ag. That count leaves out Cs.", "No moments survive from a start with parallel spins.", "The band gap is indirect, from the zone-boundary point k = (0, 0.5, 0.5) to Γ. The least direct gap lies at Γ. Here k is in the reciprocal axes of the conventional cell."]}, "run_times": {"relaxation_and_ground_state": ["The learned potential PET-MAD, first guess at the structure, which DFT may not use (12 atoms): 12 s on 4 vCPUs (AMD EPYC).", "r²SCAN single point, 4 runs (12 atoms): from 21 s (32 k-points) to 70 s (48 k-points, spin-polarised) on 4 vCPUs (Intel Xeon), summing to 3.3 min.", "r²SCAN relaxation, 2 runs (12 atoms): 91 s (32 k-points, 6 steps) and 3.0 min (48 k-points, 12 steps) on 4 vCPUs (Intel Xeon).", "r²SCAN single point with band energies (12 atoms, 48 k-points, bands at 109 k-points): 15 s on 16 vCPUs (Intel Xeon).", "r²SCAN single point with band energies (12 atoms, 48 k-points, bands at 26 k-points): 36 s on 4 vCPUs (Intel Xeon).", "r²SCAN+SOC single point with band energies (12 atoms, 32 k-points, bands at 13 k-points): 47 s on 16 vCPUs (Intel Xeon).", "Together these used 51 vCPU-minutes."]}}